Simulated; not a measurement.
{"formula": "Si3N4", "space_group": "P31c", "property": "point defect", "of": {"defect": "Si on N's site", "site": ["N", "2a", 0, 0, 0.2927]}, "method": {"name": "r²SCAN supercell at one k-point, searched from several starting structures in PBEsol, corrected for its size, and set against HSE06's band edges, with the energies of the states that are stable or nearly so from a larger supercell of 168 atoms", "program": "VASP 6.6.1, with our DFT code for the band edges and the permittivity, and pydefect 0.10.1 for the correction", "known_error": "This sort of defect wasn't checked systematically, but donors' levels deeper than 0.1 eV were 0.4 eV from measured ones on average, and anion vacancies' 0.6 eV; formation energies were 0.5 eV off for Schottky and Frenkel pairs, nearly all in halides, and a like calculation of neutral oxygen vacancies was 0.8 eV off; those tests had no larger supercell."}, "notes": ["N₂ is taken as no richer than at 1000 K and 1 bar, and all else is at 0 K.", "Only the nearest neighbours are listed, so longer bonds may be left out. An element's sites are numbered in the order in which the structure lists them. HSE06 often makes so wide a gap too narrow, by a few tenths of an eV or, in the widest, by over 2 eV, so levels may lie further from one edge or both than is given, and one just inside the true gap may be missed. The edges' error also passes into the formation energies of charged states, and of those with a shallow or localised carrier.", "The remaining notes are on the crystal's structure and ground state.", "The gap in r²SCAN is typically 20 to 30% too narrow, by our tests."], "caution": "Some of these results are doubtful; see the notes after them.", "structure": {"cell": {"a": 7.752, "c": 5.62}, "sites": [["Si", "6c", 0.082, 0.5125, 0], ["Si", "6c", 0.0863, 0.8329, 0.2921], ["N", "2a", 0, 0, 0.2927], ["N", "2b", "1/3", "2/3", 0.9444], ["N", "6c", 0.0034, 0.6852, 0.0386], ["N", "6c", 0.0455, 0.3902, 0.2727]], "relaxed_in": "r²SCAN", "starting_structure": "a calculated one from the Materials Project"}, "values": {"host_band_gap_eV": 6.13, "stable_charges": [1, 0, -1], "further_charges_may_be_stable": true, "transition_levels": [{"charges": "+1/0", "above_valence_band_eV": 3.93, "below_conduction_band_eV": 2.21}, {"charges": "0/-1", "above_valence_band_eV": 4.44, "below_conduction_band_eV": 1.7}], "formation_energy_with_fermi_level_at_valence_band_top_eV": {"+1": 2.2, "0": 6.13, "-1": 10.57}, "formation_energy_with_fermi_level_in_mid_gap_eV": 5.27, "growth_for_these_energies": {"favours_the_defect": "most", "chemical_potentials_from_elements_at_0_K_eV": {"Si": 0.0, "N": -2.24}, "in_equilibrium_with": ["elemental Si"]}, "opposite_growth": {"chemical_potentials_from_elements_at_0_K_eV": {"Si": -1.61, "N": -1.03}, "in_equilibrium_with": ["N₂ gas at 1000 K and 1 bar"], "adds_to_formation_energy_eV": 2.82}, "unpaired_electrons": {"+1": 0, "0": 1, "-1": 0}, "capture_of_a_carrier": {"charge_before": -1, "captures": "hole", "zero_phonon_line_eV": 4.44, "relaxation_energy_eV": 0.77, "mean_phonon_energy_meV": 86, "huang_rhys_factor": 8.9, "classical_barrier_to_nonradiative_capture_eV": 4.39, "emission_peak_if_radiative_eV": 3.67, "emission_width_at_300_K_eV": 0.63}}, "ground_state": {"method": "r²SCAN", "program": "our DFT code", "energy_above_hull_meV_per_atom": 0, "magnetic_order": "none"}, "notes_on_the_results": {"notes": ["Charges from +1 to −1 were calculated, in a supercell of 84 atoms whose images lie 9.6 Å apart. There, at one mean-value k-point, away from Γ, VASP relaxed 85 defect structures with PBEsol, and then, with r²SCAN, the best at each charge that the defect held. A relaxation stops, often at its first step in the second functional, once it is predicted to gain under 4 meV more in the first or 8 meV in the second, and that gain is counted. One that runs out of steps may have up to 50 meV left. The size correction (after Kumagai and Oba) uses a static permittivity of 7.6 to 7.8 by axis. Each of three sites of N had its own search through the charges. The numbers here are for the site N1, on which the defect costs least in r²SCAN, to within 0.05 eV, at a charge of +1. Of the four sites that N has, only three were calculated.", "Aligned by the mean electrostatic potential, HSE06's valence-band top lies 0.70 eV below r²SCAN's, and its conduction-band bottom 0.10 eV above r²SCAN's, whose gap is 5.33 eV with the supercell's settings. Unless it is said below, a deep level stays put while those edges move, so its depth changes by that edge's shift.", "With r²SCAN, VASP also relaxed the states that are stable or nearly so in a larger supercell, of 168 atoms whose images lie 13.4 Å apart, and corrected them likewise. That changed their energies by +0.18 eV at +1, +0.09 eV at 0 and +0.09 eV at −1. The results include those changes, while the structures, the relaxation that follows a capture and any other state's energy are the first cell's. Counting from the valence-band top, the first cell alone gave (+1/0) at 4.02 eV; (0/−1) at 4.43 eV. A still larger cell might move the formation energy by up to as much again, either way.", "At a charge of −1, it has 3 Si at 2.05 Å, where N had 3 Si at 1.73 Å. At a charge of 0, with one unpaired electron and 49% of the atoms' spin on one Si, it has 3 Si at 2.09 Å, where N had 3 Si at 1.73 Å. At a charge of +1, it has 1 N at 1.92 Å and 3 Si at 2.14 Å, where N had 3 Si at 1.73 Å, and lies 0.5 Å off the site.", "At a charge of −1 the defect can capture a hole from the valence-band top, which frees 4.44 eV. The atoms then move, by 1.1 amu^½ Å in mass-weighted distance, and give 0.77 eV to phonons, so the emission peaks at 3.67 eV. Of that relaxation, 0.23 eV is the correction for the cell's size, mostly for the ions' polarisation beyond it. The motion and its forces are only those within the cell. By the forces that set off that motion, the phonons' mean energy is 86 meV, and so the Huang–Rhys factor is 8.9. That makes the band 0.60 eV wide at half its height in the cold, and 0.63 eV at 300 K. The two states' parabolas cross 4.4 eV up, which is the classical barrier to capture without light. Any error in HSE06's gap passes into these energies. Stiff modes rule the phonons' mean energy, so the Huang–Rhys factor is a lower bound. The hole is taken from its band's edge, though by this method it first traps itself in this crystal, by perhaps 0.29 eV, which would lower the zero-phonon line by as much. In our tests in GaN, this method's emission peaks were 0.15 to 0.9 eV too low.", "The levels on the other sites are only for information, and are from r²SCAN's energies in the first supercell, counted from HSE06's valence-band top. On N3 it costs 0.89 eV more in mid-gap, and has (+3/+1) at 1.32 eV; (+1/0) at 2.40 eV; (0/−1) at 3.16 eV. On N4 it costs 0.85 eV more in mid-gap, and has (+3/+1) at 1.22 eV; (+1/0) at 2.56 eV; (0/−1) at 3.65 eV.", "A separate search, for the crystal's doping limits, found this defect lower in the first supercell, with a formation energy at the valence-band top of 1.27 eV at a charge of +5, 0.08 eV at +4, 0.94 eV at +3, 9.14 eV at −1, 14.89 eV at −2, 20.39 eV at −3 and 26.99 eV at −4, though perhaps on another site. So a stable charge or a level may be missing or wrong here.", "Another form of this crystal is 3 meV per atom lower, so this one may be unstable to a distortion that this supercell can't hold."]}, "run_times": {"this_property": ["Our DFT code, r²SCAN single point (28 atoms, 36 k-points): 8 s on 4 vCPUs (AMD EPYC).", "Our DFT code, HSE06 single point with band energies (28 atoms, 24 k-points, bands at 1 k-point): 51 s on 16 vCPUs (AMD EPYC).", "Our DFT code, r²SCAN single point with band energies (28 atoms, 80 k-points, bands at 4 k-points): 10 s on 4 vCPUs (AMD EPYC).", "Our DFT code, r²SCAN DFPT Γ-point phonons, permittivity and Born charges with their ground state (28 atoms, 36 k-points, 36-point k-mesh for the density and further k-points of its own for the field's response): 52 s on 16 vCPUs (AMD EPYC).", "pydefect, finite-size charge corrections, 89 runs: 1 to 4 s each on 4 vCPUs, summing to 3.0 min.", "Its runs, timed or not, include those on the perfect crystal, and any on an element, but not those behind its hull of competing phases."]}}